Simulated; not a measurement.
{"material": "amorphous Si₈₈Ge₇B₅ oxide", "family": "silicate glasses and oxynitrides", "design": {"base": "Si", "second": "B", "second_percent": 5, "third": "Ge", "third_percent": 7, "fourth": null, "fourth_percent": 0, "nitrogen": 0}, "nominal_atomic_percent": {"B": 1.68, "Ge": 2.35, "O": 66.39, "Si": 29.58}, "method": "The learned potential PET-MAD-S 1.6 cooled 6 melts of about 101 atoms (starting temperature 4200 to 4500 K) at 99 to 120 K/ps, with its pressure corrected to DFT's, to 45% of their starting temperature, and then to 300 K in a few ps. r²SCAN+rVV10 then relaxed each glass's atoms and volume at 0 K. Springs kept the hot anions from pairing. So fast a quench leaves more disorder than a real glass has, and the composition may really crystallise or unmix. VASP then calculated the cells in r²SCAN+rVV10 at one k-point, without spin. A cell counts as relaxed if no force is over 0.15 eV/Å. A learned potential proposes how the ions follow a strain or a field, and directions in which it slides are pinned. That can leave one cell's modulus a fifth too high. The moduli are Voigt's averages, an upper bound. Neighbours are counted within 1.32 times the cation's usual distance to its three nearest anions, and their means are over the cations. The mean bond length averages each kind of bond's median. The formation energy is from the elements' crystals and molecules, whose runs had their own cutoff and k-meshes, with no correction. The electrons' responses are plain r²SCAN's. The spectrum is of independent electrons on a finer mesh, with the empty bands raised by HSE06's shift. Tauc's line is fitted where α is 30,000 to 200,000 per cm, and no gap is given where it ends well below the cells' lowest transitions. The index is at 633 nm, from ε∞ in a finite field, with that spectrum's dispersion.", "check_against_measurements": {"summary": "Against measurements on dense films and bulk glasses of oxides and oxynitrides, this method's mean error, and its root-mean-square error in a change, were: density 1% low and 5% (45 cases); Young's modulus 18% low and 21% (29 cases); index 1% high and 3% (34 cases); dielectric constant κ 3% low and 37% (76 cases); Tauc gap 13% low and 23% (31 cases, and 1 with no value). Over amorphous materials of all sorts, they were 1% high and 2% for 50 bond lengths, and 1% high and 13% for 53 coordination numbers. No formation energy or thermal conductivity was compared.", "properties": {"density": {"bar": "met", "least_change_taken_as_resolved": "12%"}, "Young's modulus": {"bar": "missed, with an error in a change of 21% (23% among films), against a bar of 11% and 64% for predicting no change", "least_change_taken_as_resolved": "26%"}, "refractive index": {"bar": "missed, with an error in a change of 4.1% among films, against a bar of 3.5% and 19% for predicting no change", "least_change_taken_as_resolved": "7%"}, "dielectric constant κ": {"bar": "missed, with an error in a change of 37% (45% among films), against a bar of 15% and 90% for predicting no change", "least_change_taken_as_resolved": "57%"}, "Tauc gap": {"bar": "missed, with an error in a change of 23%, against a bar of 9% and 39% for predicting no change", "least_change_taken_as_resolved": "26%"}, "mean bond length": {"bar": "missed, with an error in a change of 2.7% among films, against a bar of 2% and 22% for predicting no change", "least_change_taken_as_resolved": "4%"}, "mean coordination number": {"bar": "missed, with an error in a change of 13% (15% among films), against a bar of 10% and 69% for predicting no change", "least_change_taken_as_resolved": "17%"}}}, "density_g_per_cm3": {"mean": 2.359, "standard_error": 0.02, "cells": 6}, "youngs_modulus_gpa": {"mean": 69.215, "standard_error": 2.429, "cells": 6}, "refractive_index": {"mean": 1.487, "standard_error": 0.007, "cells": 4}, "static_dielectric_constant": {"mean": 4.059, "standard_error": 0.089, "cells": 4}, "tauc_gap_ev": {"mean": 6.331, "standard_error": 0.339, "cells": 4}, "mean_coordination": {"mean": 3.951, "standard_error": 0.01, "cells": 6}, "mean_bond_length_angstrom": {"mean": 1.62, "standard_error": 0.003, "cells": 6}, "formation_energy_ev_per_atom": {"mean": -2.861, "standard_error": 0.009, "cells": 6}, "reuss_lower_bound_on_youngs_modulus_gpa": 62.027, "neighbours": {"B": {"O": {"number": 2.9, "median_distance_angstrom": 1.372}}, "Ge": {"O": {"number": 4.0, "median_distance_angstrom": 1.746}}, "O": {"B": {"number": 0.072, "median_distance_angstrom": 1.372}, "Ge": {"number": 0.14, "median_distance_angstrom": 1.746}, "Si": {"number": 1.788, "median_distance_angstrom": 1.62}}, "Si": {"O": {"number": 4.006, "median_distance_angstrom": 1.62}}}, "spectrum": {"note": "Near and below the gap it includes the defect states that so fast a quench leaves.", "photon_energy_ev": [5.3, 5.8, 6.3, 6.8, 7.3, 7.8, 8.3, 8.8, 9.3], "epsilon_2": [0.0, 0.002, 0.005, 0.019, 0.07, 0.159, 0.234, 0.294, 0.365]}, "notes_on_the_results": {"remarks": ["HSE06's highest filled and lowest empty levels at Γ, which may be a defect's, lie 6.85, 6.95, 6.28, 4.95 eV apart in the cells. It puts the six levels on each side of the gap 1.25 eV further apart, on average, than r²SCAN does.", "Tauc's line is fitted to the cells' mean r²SCAN spectrum of independent electrons, raised by that much, where α is 30,000 to 200,000 cm⁻¹. α first reaches 10,000 cm⁻¹ at 7.05 eV and 100,000 cm⁻¹ at 9.35 eV.", "The cells' own indices are 1.494, 1.494, 1.466, 1.492, and those cells' mean density is 2.377 g/cm³."]}, "run_times": ["melt and quench on the learned potential PET-MAD-S 1.6 (with VASP's single points, to correct its pressure), 6 runs (99 to 101 atoms): 3,677 to 11,070 s each on 4 vCPUs (AMD EPYC, Intel Xeon).", "r²SCAN+rVV10 relaxation in VASP, 6 runs (99 to 101 atoms): 489 to 1,337 s each on 16 vCPUs (AMD EPYC, Intel Xeon).", "r²SCAN response to a field in VASP, 4 runs (101 atoms): 788 to 1,853 s each on 16 vCPUs (AMD EPYC, Intel Xeon).", "r²SCAN response to a field in VASP (again, by damped steps, as the Born charges had missed their sum rule), 2 runs (101 atoms): 1,474 to 2,873 s each on 16 vCPUs (AMD EPYC, Intel Xeon).", "r²SCAN+rVV10 force constants in VASP, 4 runs (101 atoms): 896 to 1,240 s each on 16 vCPUs (AMD EPYC, Intel Xeon).", "r²SCAN+rVV10 elastic constants in VASP, 6 runs (99 to 101 atoms): 1,725 to 2,949 s each on 16 vCPUs (AMD EPYC, Intel Xeon).", "HSE06 levels in VASP, 4 runs (101 atoms): 123 to 200 s each on 16 vCPUs (AMD EPYC).", "r²SCAN optical spectrum in VASP, 4 runs (101 atoms): 361 to 1,042 s each on 16 vCPUs (AMD EPYC, Intel Xeon)."]}